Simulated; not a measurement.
{"formula": "Sc2Se3", "space_group": "C2/m", "property": "point defect", "of": {"defect": "Co on Sc's site", "site": ["Sc", "4g", 0, 0.3339, 0]}, "method": {"name": "r²SCAN supercell at one k-point, searched from several starting structures in PBEsol, corrected for its size, and set against HSE06's band edges", "program": "VASP 6.6.1, with our DFT code for the band edges and the permittivity, and pydefect 0.10.1 for the correction", "known_error": "Twenty-nine levels of Ti to Cu, nearly all in tetrahedral semiconductors, were 0.2 eV from measured ones on average, but both in gaps of over 3.5 eV were 0.8 too high; formation energies were 0.5 eV off for Schottky and Frenkel pairs, nearly all in halides, and a like calculation of neutral oxygen vacancies was 0.8 eV off."}, "caution": "Some of these results are doubtful; see the notes after them.", "structure": {"cell": {"a": 6.67, "b": 11.542, "c": 6.666, "beta": 109.55}, "sites": [["Sc", "2a", 0, 0, 0], ["Sc", "2d", 0, 0.5, 0.5], ["Sc", "4g", 0, 0.3339, 0], ["Se", "4i", 0.2565, 0, 0.7514], ["Se", "8j", 0.2487, 0.3362, 0.7553]], "relaxed_in": "r²SCAN", "starting_structure": "a calculated one from the Alexandria database"}, "values": {"host_band_gap_eV": 1.4, "stable_charges": [0, -1, -2], "transition_levels": [{"charges": "0/-1", "above_valence_band_eV": 0.59, "below_conduction_band_eV": 0.81}, {"charges": "-1/-2", "above_valence_band_eV": 1.14, "below_conduction_band_eV": 0.26}], "formation_energy_with_fermi_level_at_valence_band_top_eV": {"+1": 1.28, "0": 1.01, "-1": 1.6, "-2": 2.74}, "formation_energy_with_fermi_level_in_mid_gap_eV": 0.9, "growth_for_these_energies": {"favours_the_defect": "most", "chemical_potentials_from_elements_at_0_K_eV": {"Co": -0.36, "Sc": -4.44}, "in_equilibrium_with": ["solid Co₃Se₄ from the Materials Project", "solid CoSe₂ from the Materials Project"]}, "unpaired_electrons": {"0": 0, "-1": 3, "-2": 2}, "capture_of_a_carrier": {"charge_before": -2, "captures": "hole", "zero_phonon_line_eV": 1.14, "relaxation_energy_eV": 0.4, "mean_phonon_energy_meV": 25, "huang_rhys_factor": 15.9, "classical_barrier_to_nonradiative_capture_eV": 0.34, "emission_peak_if_radiative_eV": 0.74, "emission_width_at_300_K_eV": 0.35}}, "ground_state": {"method": "r²SCAN", "program": "our DFT code", "energy_above_hull_meV_per_atom": 0, "magnetic_order": "none"}, "notes_on_the_results": {"notes": ["Charges from +4 to −2 were calculated, in a supercell of 50 atoms whose images lie 10.9 Å apart. There, at one mean-value k-point, away from Γ, VASP relaxed 39 defect structures with PBEsol, and then, with r²SCAN, the best at each charge that the defect held. A relaxation stops, often at its first step in the second functional, once it is predicted to gain under 4 meV more in the first or 8 meV in the second, and that gain is counted. One that runs out of steps may have up to 50 meV left. The size correction (after Kumagai and Oba) uses a static permittivity of 22 to 24 by axis. Of three sites it is on the one that is lowest at a charge of 0, by 0.19 and 1.00 eV in PBEsol. Its other charges were started only there, and on another site its levels may differ.", "Aligned by the mean electrostatic potential, HSE06's valence-band top lies 0.20 eV below r²SCAN's, and its conduction-band bottom 0.27 eV above r²SCAN's, whose gap is 0.94 eV with the supercell's settings. Unless it is said below, a deep level stays put while those edges move, so its depth changes by that edge's shift.", "No positive state was found to be stable in the gap (though the crossing (+1/0) lies only 0.27 eV inside the valence band).", "At a charge of 0, it has 6 Se at 2.40 to 2.67 Å, where Sc had 6 Se at 2.69 to 2.74 Å. At a charge of −1, with three unpaired electrons and 88% of the atoms' spin on one Co, it has 4 Se at 2.45 to 2.55 Å, where Sc had 6 Se at 2.69 to 2.74 Å (of which 2 Se are now 3.17 Å away), and lies 0.5 Å off the site. At a charge of −2, with two unpaired electrons and 90% of the atoms' spin on one Co, it has 4 Se at 2.45 to 2.57 Å and 1 Sc at 2.99 Å, where Sc had 6 Se at 2.69 to 2.74 Å (of which 2 Se are now 3.40 Å away), and lies 0.8 Å off the site.", "At a charge of −2 the defect can capture a hole from the valence-band top, which frees 1.14 eV. The atoms then move, by 3.2 amu^½ Å in mass-weighted distance, and give 0.40 eV to phonons, so the emission peaks at 0.74 eV. Of that relaxation, 0.11 eV is the correction for the cell's size, mostly for the ions' polarisation beyond it. The motion and its forces are only those within the cell. By the forces that set off that motion, the phonons' mean energy is 25 meV, and so the Huang–Rhys factor is 16. That makes the band 0.24 eV wide at half its height in the cold, and 0.35 eV at 300 K. The two states' parabolas cross 0.34 eV up, which is the classical barrier to capture without light. Any error in HSE06's gap passes into these energies. Stiff modes rule the phonons' mean energy, so the Huang–Rhys factor is a lower bound. This isn't the light of a transition within Co's own d or f shells, which wasn't calculated. In our tests in GaN, this method's emission peaks were 0.15 to 0.9 eV too low.", "Where Co has a partly filled d or f shell, its levels are less sure, since r²SCAN misplaces such a shell. That near the conduction-band bottom, and at so high a charge, (−1/−2) may not lie in the gap at all, given the error of the correction for the cell's size.", "With the Fermi level less than 0.03 eV below the conduction-band bottom its energy is below zero, so it would form until it had pushed the Fermi level back.", "The level (−1/−2) lies inside r²SCAN's own conduction band, and would leave the gap if it moved with that edge to HSE06's. An electron that might trap itself beside it wasn't sought. Only the nearest neighbours are listed, so longer bonds may be left out.", "Another form of this crystal is 2 meV per atom lower, so this one may be unstable to a distortion that this supercell can't hold.", "The remaining notes are on the crystal's structure and ground state.", "At its size, the gap in r²SCAN is typically 20 to 40% too narrow, by our tests, and can be under half the real one."]}, "run_times": {"this_property": ["Our DFT code, r²SCAN single point (10 atoms, 36 k-points): 6 s on 4 vCPUs (AMD EPYC).", "Our DFT code, HSE06 single point (10 atoms, 4×4×4 k-mesh): 45 s on 16 vCPUs (AMD EPYC).", "Our DFT code, r²SCAN single point with band energies (10 atoms, 84 k-points, bands at 4 k-points): 13 s on 4 vCPUs (AMD EPYC).", "Our DFT code, r²SCAN DFPT Γ-point phonons, permittivity and Born charges with their ground state (10 atoms, 4×4×4 k-mesh, 6×6×6 k-mesh for the density and further k-points of its own for the field's response): 92 s on 16 vCPUs (AMD EPYC).", "pydefect, finite-size charge corrections, 51 runs: 2 to 4 s each on 4 vCPUs (AMD EPYC), summing to 2.3 min.", "Its runs, timed or not, include those on the perfect crystal, and any on an element, but not those behind its hull of competing phases."]}}